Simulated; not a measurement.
{"formula": "Mg3IrPt2In3", "space_group": "P-62m", "property": "electric field gradients and quadrupole couplings", "method": {"name": "r²SCAN", "program": "dft", "known_error": "These runs use's own PAW data, which differ from the ground state's."}, "notes": ["The gradients are for atoms at rest. Vzz is the tensor's principal value of largest size. A coupling is the size of eQVzz/h, for the isotope's tabulated quadrupole moment Q (Stone, IAEA, INDC(NDS)-0833, 2021).", "Spin–orbit coupling is left out, which can move the gradients at and beside Ir, Pt and In. In our tests it moved some heavy elements' by next to nothing, and Bi's in Bi₂Se₃ by over half.", "We haven't compared a gradient at Pt with measurement, so the known error doesn't cover it."], "caution": "Some of these results are doubtful; see the notes after them.", "values": {"sites": {"Mg": {"Vzz_1e21_V_per_m2": -0.49, "asymmetry": 0.33, "isotope": "25Mg", "quadrupole_coupling_size_MHz": 2.34, "highest_NQR_line_MHz": 0.688}, "Ir": {"Vzz_1e21_V_per_m2": 20.2, "asymmetry": 0.0, "Vzz_axis": "along c", "isotope": "191Ir", "quadrupole_coupling_size_MHz": 399, "highest_NQR_line_MHz": 200}, "Pt": {"Vzz_1e21_V_per_m2": 5.86, "asymmetry": 0.0}, "In": {"Vzz_1e21_V_per_m2": -10.9, "asymmetry": 0.33, "isotope": "115In", "quadrupole_coupling_size_MHz": 203, "highest_NQR_line_MHz": 33.6}}}, "structure": {"cell": {"a": 7.598, "c": 3.324}, "sites": [["Mg", "3f", 0.3866, 0, 0], ["Ir", "1a", 0, 0, 0], ["Pt", "2d", "1/3", "2/3", 0.5], ["In", "3g", 0.7178, 0, 0.5]], "relaxed_in": "r²SCAN", "starting_structure": "a calculated one from the Alexandria database"}, "ground_state": {"method": "r²SCAN", "program": "dft", "energy_above_hull_meV_per_atom": 57, "magnetic_order": "none"}, "notes_on_the_results": {"notes": ["By Löwdin's projections in the DFT code, Ir's d orbitals hold 8.34 electrons, and dxy + dx²−y² − (dxz + dyz)/2 − dz² is +0.19, with z along the axis of Vzz. These counts move charge from anions to cations, so they compare only between sites with like neighbours, and to about 0.03 electron. A positive imbalance makes Vzz more positive, but uneven p orbitals, which aren't counted, often outweigh it.", "The gradient at Pt is what is left of large parts that cancel.", "The gradient at Ir is less sure than the known error says.", "At Mg, Pt and In, a coarser mesh of k-points may change the gradient by up to a quarter, or by 0.04 × 10²¹ V/m² where it is small."]}, "run_times": {"this_property": ["r²SCAN single point with electric field gradients (9 atoms, 3,025 k-points): 56 s on 4 vCPUs (Intel Xeon).", "r²SCAN single point with electric field gradients on a coarser k-mesh as a check (9 atoms, 1,539 k-points): 37 s on 4 vCPUs (Intel Xeon).", "r²SCAN single point (9 atoms, 735 k-points): 31 s on 4 vCPUs (AMD EPYC).", "Together these used 8.3 vCPU-minutes."]}}